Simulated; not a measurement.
{"formula": "Hf3Zr2As2", "space_group": "C2/m", "property": "Bader charges", "method": {"name": "r²SCAN, with Bader's analysis of the density", "program": "our DFT code", "known_error": "In our tests on over 100 crystals, our DFT code's and VASP's mean charges of an element differed by 0.01 e in the median, and by about 0.3 e at most, in perchlorates, where our DFT code's match a calculation with all the electrons."}, "notes": ["Sites are numbered by element in the order of the structure's list, and are given only where an element's atoms differ by 0.05 e or more.", "A Bader charge is not an oxidation state: in a salt it's usually smaller, and in an alloy it also counts how the atoms share the space.", "Our own script averages the atoms' charges, and gives any maximum of the density on a bond between two like atoms of a non-metal or metalloid to those atoms.", "Electrons between the atoms, as in an electride, count as an atom's unless the density has a maximum there.", "The values leave out spin–orbit coupling."], "structure": {"cell": {"a": 10.594, "b": 3.747, "c": 7.543, "beta": 109.4}, "sites": [["Hf", "2a", 0, 0, 0], ["Hf", "4i", 0.1246, 0, 0.4528], ["Zr", "4i", 0.3572, 0, 0.1945], ["As", "4i", 0.3366, 0, 0.7911]], "relaxed_in": "r²SCAN", "starting_structure": "a calculated one from the Alexandria database"}, "values": {"mean_charges_e": {"Hf": 0.57, "Zr": 1.03, "As": -1.88}, "charges_of_unlike_sites_e": {"Hf1": 0.68, "Hf2": 0.51}, "mean_basin_volumes_Å3": {"Hf": 19.6, "Zr": 17.8, "As": 23.5}}, "ground_state": {"method": "r²SCAN", "program": "our DFT code", "energy_above_hull_meV_per_atom": 95, "magnetic_order": "none"}, "run_times": {"this_property": ["Our DFT code, r²SCAN single point with Bader charges (7 atoms, 768 k-points): 18 s on 16 vCPUs (AMD EPYC)."]}}